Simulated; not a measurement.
{"formula": "Y3Mg7Ru", "space_group": "P6_3/mmc", "property": "dilute substitutional solute", "of": {"solute": "Zr"}, "method": {"name": "r²SCAN supercell, relaxed in a fixed cell and corrected for its strain", "program": "dft", "known_error": "In pure non-magnetic metals, plain r²SCAN missed 22 measured heats of solution by 0.13 eV on average and up to 0.5, 32 changes of volume by 0.6 Å³ and up to 3.8, with transition metals' the worst, and 18 bindings with a vacancy by 0.07 eV and up to 0.2, and all three heats at saturation were 0.3 to 0.7 eV too high; no compound was checked."}, "notes": ["One atom of Zr took the place of one of Y or Mg or Ru in a supercell of 66 atoms that repeats every 10.2 Å, and the atoms were relaxed in the fixed cell. Each of five unlike sites was calculated.", "An element's sites are numbered in the order in which the structure lists them."], "caution": "Some of these results are doubtful; see the notes after them.", "structure": {"cell": {"a": 10.2, "c": 6.056}, "sites": [["Y", "6h", 0.1294, 0.2588, 0.25], ["Mg", "2c", "1/3", "2/3", 0.25], ["Mg", "6g", 0.5, 0, 0], ["Mg", "6h", 0.7736, 0.5472, 0.25], ["Ru", "2a", 0, 0, 0]], "relaxed_in": "r²SCAN", "starting_structure": "a calculated one from the Materials Cloud three-dimensional crystals database, as copied in the data set Massive Atomic Diversity"}, "values": {"replaces": "Y", "heat_of_solution_from_its_element_eV": 0.04, "chemical_potential_of_the_replaced_atom_for_that_heat_from_its_element_eV": -0.38, "heat_of_solution_at_saturation_eV": 0.92, "change_of_volume_Å3_per_solute_atom": -7.8}, "ground_state": {"method": "r²SCAN", "program": "dft", "energy_above_hull_meV_per_atom": 0, "magnetic_order": "none"}, "notes_on_the_results": {"notes": ["Its heat of solution on Y is 0.04 eV, counted from ω-Zr (space group P6/mmm, lower in r²SCAN than its usual form). That is for the growth of the host that favours the solute most, with a chemical potential, counted from the element at 0 K, of −0.38 eV for Y, in equilibrium with solid Y₂Mg₂Ru (structure by analogy) and solid YMg₂₀Ru₂ (structure by analogy). The heat would be 0.52 eV on Mg1, 0.88 eV on Mg2, 0.99 eV on Mg3 and 1.61 eV on Ru, in the growth that favours each. So those differences needn't be site preferences. The Zr prefers the site of Y to that of Mg1 by 0.52 eV where the host is grown poorest in Y, the site of Y to that of Mg1 by 0.26 eV where it is poorest in Mg, and the site of Y to that of Mg1 by 0.30 eV where it is poorest in Ru. At saturation the heat on Y is 0.92 eV, with chemical potentials, counted from the elements at 0 K, of −0.69 eV for Zr and −0.20 eV for Y, in equilibrium with solid Y₆Mg₂₃Ru (structure by analogy), solid YMg₃ from the Materials Project and solid ZrRu from the Materials Project. That heat depends on how stable solid Y₆Mg₂₃Ru really is, for which only a predicted structure was used. The higher the heat at saturation, the less dissolves.", "With the Zr on Y, relaxing moves the nearest atoms: 2 Ru by 0.03 Å inwards. The Zr ends 0.18 Å off the site, and as nearest neighbours has 2 Ru at 2.56 Å. By the cell's stress and the host's bulk modulus, each atom of Zr would shrink the crystal by 7.8 Å³, or 31% of a mean atom's volume. The Zr has next to no moment.", "On Mg1 the Zr would change the volume by −3.4 Å³, has a moment of 0.89 μB, and has 12 Mg at 3.29 to 3.50 Å and 3 Y at 3.58 Å. On Mg2 it would change the volume by +2.0 Å³, has a moment of 0.37 μB, and has 8 Mg at 3.01 to 3.25 Å and 4 Y at 3.60 Å. On Mg3 it would change the volume by −0.3 Å³, has a moment of 0.71 μB, and has 8 Mg at 3.03 to 3.56 Å and 4 Y at 3.38 Å. On Ru it would change the volume by +8.5 Å³, has next to no moment, and has 2 Ru at 2.81 to 2.85 Å and 6 Y at 2.94 to 3.18 Å.", "No site between the atoms was calculated. Each cell was relaxed again after the Zr had been pushed 0.3 Å off its place, so that no symmetry could hold it. That lowered the cell's energy by 0.03 eV for the lone Zr on Ru, and the results above are for that form. A lower form may still have been missed. Zero-point motion and the entropy of vibrations are left out."]}, "run_times": {"this_property": ["Choice of a supercell: 2 s on 16 vCPUs (AMD EPYC).", "r²SCAN single point, 15 runs: from 15 s (22 atoms, 432 k-points) to 8.2 min (66 atoms, 144 k-points, spin-polarised) on 16 vCPUs (AMD EPYC), summing to 41 min.", "r²SCAN relaxation in a fixed cell, 19 runs (66 atoms, 18 k-points): from 27 s (5 steps) to 7.0 min (spin-polarised, 5 steps) on 16 vCPUs (AMD EPYC), summing to 36 min.", "Together these used 20 vCPU-hours.", "Its runs, timed or not, include those on the perfect crystal, but not any shared ones behind its elements' energies and its competing phases."]}}